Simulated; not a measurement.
{"formula": "RbAcMo2O7", "space_group": "P4/mmm", "property": "refractive index and optical absorption", "method": {"name": "r²SCAN+U by independent particles, moved to HSE06's gap, without excitons, local fields, phonons or spin–orbit coupling", "program": "dft", "known_error": "We have no test on magnets, and in our tests on 54 other crystals with direct gaps over 1.2 eV, it missed the refractive index measured below the gap by 3% on average."}, "notes": ["In a magnet one shift for all transitions is crude, and those within an ion's own shell, which colour many such crystals, are missing.", "Spin–orbit coupling, which is left out, may change the gap and this spectrum.", "The onsets share the error of HSE06's gap. In our one test on a magnet of a 4d or 5d metal HSE06's gap was about 2 eV wider than the measured one, and in 44 magnetic insulators of 3d metals it missed by 0.7 eV on average.", "The remaining notes are on the crystal's structure and ground state.", "The gap in r²SCAN+U may be too narrow, but a U on Mo or W can also open a gap in a crystal that is really a metal.", "r²SCAN+U can choose the wrong magnetic order, or give one to a crystal that really has none.", "A U can give moments to a compound with one d electron that really has none, as it does the metal SrVO₃, and VO₂, whose ions really pair."], "caution": "Some of these results are doubtful; see the notes after them.", "structure": {"cell": {"a": 3.943, "c": 10.724}, "sites": [["Rb", "1a", 0, 0, 0], ["Ac", "1b", 0, 0, 0.5], ["Mo", "2h", 0.5, 0.5, 0.2949], ["O", "1d", 0.5, 0.5, 0.5], ["O", "2h", 0.5, 0.5, 0.1339], ["O", "4i", 0, 0.5, 0.3286]], "relaxed_in": "r²SCAN+U (U = 2.7 eV on Mo)", "starting_structure": "a calculated one from the Alexandria database"}, "values": {"refractive_index_at_long_wavelengths": 2.19, "electronic_permittivity": 4.79, "refractive_index_at_589_nm": 2.33, "refractive_index_at_589_nm_by_polarisation": {"across c": 2.35, "along c": 2.3}, "birefringence_at_long_wavelengths": 0.028, "birefringence_at_589_nm": 0.045, "abbe_number": null, "onset_of_direct_absorption_at_1_per_μm_eV": 2.3, "onset_above_band_gap_eV": 0.54, "onset_of_direct_absorption_at_10_per_μm_eV": 3.21, "direct_absorption_at_589_nm_per_μm": 0.46, "efficiency_of_an_ideal_solar_cell_0.5_μm_thick_by_direct_absorption_percent": 11.2}, "ground_state": {"method": "r²SCAN+U", "program": "dft", "energy_above_hull_meV_per_atom": 8, "magnetic_order": "antiferromagnetic"}, "notes_on_the_results": {"notes": ["Every transition is moved up by 0.34 eV, which makes the least direct gap 1.99 eV, as in HSE06. The band gap in HSE06 is 1.76 eV, and without phonons nothing is absorbed between the two.", "The transition across r²SCAN+U's least direct gap is weak: its Kane energy 2|p|²/m is 0.01 eV, as a mean over polarisations (0.02 across c and 0.00 along c). No transition at that point up to 3.0 eV higher has a mean Kane energy of 1 eV.", "Direct absorption that is under 1 per μm, but can still matter in a thick piece, begins at the least direct gap of 1.99 eV.", "Some polarisation reaches 1 per μm at 2.26 eV, and at 3.31 eV all of them do, a spread of 1.05 eV. By axis, it is first reached at 2.26 eV across c and 3.31 eV along c. In between, the strongest absorption falls back to 1.0 per μm, at 2.78 eV.", "Up to 9 eV, the mean ε₂, smoothed by 0.1 eV, has peaks of 3.4 at 3.4 eV, 4.3 at 5.0 eV, 4.6 at 5.6 eV and 4.2 at 7.7 eV.", "Light of 589 nm lies above the direct gap, so the index there is the real part of a complex one, which we haven't tested and which can change fast with the wavelength. The mean index rises by 0.0705 from 656 to 486 nm, for an Abbe number of 18.9, which doesn't count, since the crystal absorbs at or near those wavelengths.", "Sunlight (AM1.5G) offers 20.7 mA/cm² above the band gap of 1.76 eV, of which a film 500 nm thick on a mirror, with no reflection at its front, absorbs 8.5 by direct transitions. With only the radiative loss of a perfect absorber with that gap, a film's efficiency would be 11.2%.", "HSE06 can hold up moments and open a false gap in a compound of a 4d or 5d metal that is really a metal, as many ruthenates and molybdates are."]}, "run_times": {"this_property": ["HSE06 single point with band energies, 2 runs (22 atoms, 3×3×3 k-mesh, bands at 3 k-points, spin-polarised): 41 to 52 s each on 32 vCPUs (Intel Xeon).", "PBEsol+U single point, 2 runs (22 atoms, 9 k-points, spin-polarised): 11 to 19 s each on 4 vCPUs (Intel Xeon).", "PBEsol+U search for the lowest filling of the orbitals (22 atoms, 9 k-points, spin-polarised, light settings): 1.9 min on 4 vCPUs (Intel Xeon).", "r²SCAN+U single point with independent-particle optics, 2 runs (22 atoms, 147 k-points, spin-polarised): 34 s (1 k-point for the optics, 77 empty bands) and 9.8 min (114 empty bands, k·p interpolation between the k-points) on 16 vCPUs (Intel Xeon).", "Together these used 3.7 vCPU-hours."]}}